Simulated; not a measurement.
{"formula": "Ca2OsO6", "space_group": "P4_2/mnm", "property": "relaxed structure and formation energy", "method": {"name": "r²SCAN", "program": "dft", "known_error": "On oxides and halides in our tests, it missed measured formation enthalpies by 0.07 eV per atom and volumes by 1% on average. Its competing phases and elements may have used any of our builds. Put on one zero, their energies agreed within 0.13 meV per atom in nine of ten, but about one magnetic run in fifty ended in another state."}, "notes": ["A learned potential took the relaxation's first steps, and DFT finished it. No distortion of lower symmetry was looked for, except any that an order of spins or orbitals brings, so the crystal may be unstable against one.", "The values with spin–orbit coupling rest on a further run, with no atom moved. All the others leave it out.", "The hull is built from a list of measured and predicted phases of these elements, in the same method. Most of those were relaxed by a learned potential and then loosely by DFT, which in a few left the potential's cell as it was.", "In our tests the cohesive energies of 22 transition metals missed by 0.4 eV per atom on average, and a compound carries its elements' errors in proportion.", "A label such as O1 counts that element's sites, in the structure's order.", "The formation energy is relative to fcc Ca, hcp Os and O₂ molecules.", "Our list of phases has no other structure of this formula, so none was compared.", "The gap in r²SCAN is typically 20 to 30% too narrow, by our tests."], "structure": {"cell": {"a": 5, "c": 9.883}, "sites": [["Ca", "4e", 0, 0, 0.3319], ["Os", "2a", 0, 0, 0], ["O", "4f", 0.2605, 0.2605, 0], ["O", "8j", 0.3194, 0.3194, 0.3649]], "relaxed_in": "r²SCAN", "before_relaxation": {"source": "a calculated one from the Open Quantum Materials Database", "space_group": "P4_2/mnm", "cell": {"a": 4.997, "c": 9.858}, "sites": [["Ca", "4e", 0, 0, 0.3318], ["Os", "2a", 0, 0, 0], ["O", "4f", 0.2637, 0.2637, 0], ["O", "8j", 0.3172, 0.3172, 0.363]]}}, "values": {"formation_energy_eV_per_atom": -2.058, "energy_above_hull_meV_per_atom": 0, "cohesive_energy_eV_per_atom": 5.32, "band_gap_eV": 1.17, "gap_is_direct": true, "least_direct_gap_eV": 1.17, "density_g_per_cm3": 4.93, "volume_Å3_per_atom": 13.73, "magnetic_order": "none", "formation_energy_with_spin_orbit_eV_per_atom": -2.056, "band_gap_with_spin_orbit_eV": 1.09, "least_direct_gap_with_spin_orbit_eV": 1.09, "dimensions_of_bonding": 3, "is_polar": false, "nearest_neighbours_Å": {"Os–O": 1.84, "Ca–O": 2.28}, "neighbours": {"Ca": "6 O (2 at 2.28, 2 at 2.33 and 2 at 2.37 Å) [CaO₆ octahedron, angles 67 to 101°]", "Os": "6 O (2 at 1.84 and 4 at 1.85 Å) [OsO₆ octahedron]", "O1": "1 Os at 1.84 Å and 2 Ca at 2.37 Å", "O2": "1 Os at 1.85 Å and 2 Ca at 2.28 and 2.33 Å"}, "shortest_distances_of_other_pairs_Å": {"Ca–Os": 3.28, "Ca–Ca": 3.32}, "lowest_mixture_of_other_formulas": [{"formula": "Ca3OsO6(O2)", "space_group": "Cc", "share_of_atoms": 0.444, "formation_energy_eV_per_atom": -2.103, "structure_is_by_analogy": true}, {"formula": "Ca3OsO6", "space_group": "P2_1/c", "share_of_atoms": 0.37, "formation_energy_eV_per_atom": -2.506, "structure_is_by_analogy": true}, {"formula": "OsO4", "space_group": "C2/c", "share_of_atoms": 0.185, "formation_energy_eV_per_atom": -1.023, "structure_is_from": "the Materials Project"}], "energy_above_that_mixture_meV_per_atom": -6}, "notes_on_the_results": {"notes": ["Through its 6 O, Ca shares edges with 1 Ca and 1 Os, and corners with 4 Ca (Ca–O–Ca 115°) and 4 Os. Through its 6 O, Os shares edges with 2 Ca, and corners with 8 Ca.", "The relaxed crystal is itself among the listed phases, one from OQMD.", "No moments survive from a start with parallel spins.", "The band gap is direct, at Γ."]}, "run_times": {"relaxation_and_ground_state": ["The learned potential PET-MAD, first guess at the structure, which DFT may not use (18 atoms): 15 s on 4 vCPUs (AMD EPYC).", "r²SCAN single point, 3 runs (18 atoms): from 8 s (32 k-points) to 19 s (192 k-points) on 4 vCPUs (AMD EPYC), summing to 41 s.", "r²SCAN relaxation (18 atoms, 75 k-points, 6 steps): 8 s on 16 vCPUs (AMD EPYC).", "r²SCAN single point with band energies (18 atoms, 75 k-points, bands at 45 k-points): 7 s on 16 vCPUs (AMD EPYC).", "r²SCAN single point with band energies (18 atoms, 75 k-points, bands at 3 k-points): 10 s on 4 vCPUs (AMD EPYC).", "r²SCAN+SOC single point with band energies (18 atoms, 32 k-points, bands at 10 k-points): 9 s on 16 vCPUs (AMD EPYC).", "Together these used 11 vCPU-minutes."]}}